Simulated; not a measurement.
{"formula": "Mn3O2F4", "space_group": "C2", "property": "plasma frequency and Fermi velocity", "method": {"name": "r²SCAN+U (U = 1.7 eV on Mn)", "program": "The DFT code and BoltzTraP2 26.3.1", "known_error": "In our tests on 28 metals, its plasma frequencies missed the measured ones by 13% in the median and were mostly too high, most of all in the magnets Fe and FeSn, at 1.7 and 2.6 times the measured."}, "notes": ["BoltzTraP2 interpolated the bands from 2076 irreducible k-points. The sums over the Fermi surface are at 300 K, without spin–orbit coupling. The plasma frequency is Drude's, unscreened. All electrons are taken to have one mean free path λ, which isn't calculated. Correlations that make electrons heavier are left out.", "These figures depend on the U, and this method can leave a real Mott insulator metallic.", "These are the figures of the magnetic order that is given, and can change much with that order.", "The remaining notes are on the crystal's structure and ground state.", "r²SCAN+U can choose the wrong magnetic order, or give one to a crystal that really has none."], "caution": "Some of these results are doubtful; see the notes after them.", "values": {"plasma_frequency_eV": 1.05, "rms_fermi_velocity_1e5_m_per_s": 1.73, "resistivity_times_mean_free_path_1e-16_ohm_m2": 88.5, "lowest_plasma_frequency_eV": 0.57, "highest_plasma_frequency_eV": 1.56, "resistivity_times_mean_free_path_along_best_axis_1e-16_ohm_m2": 46.0, "resistivity_times_mean_free_path_along_worst_axis_1e-16_ohm_m2": 223, "spin_polarisation_of_current_percent": 100}, "structure": {"cell": {"a": 9.429, "b": 6.369, "c": 7.71, "beta": 114.12}, "sites": [["Mn", "2a", 0, 0, 0], ["Mn", "2b", 0, 0.0083, 0.5], ["Mn", "4c", 0.1557, 0.5004, 0.1572], ["Mn", "4c", 0.1716, 0.4689, 0.6714], ["O", "2a", 0, 0.3035, 0], ["O", "2a", 0, 0.6966, 0], ["O", "4c", 0.1803, 0.1803, 0.6782], ["F", "4c", 0.0625, 0.4808, 0.3778], ["F", "4c", 0.1016, 0.9883, 0.2993], ["F", "4c", 0.1763, 0.7809, 0.6754], ["F", "4c", 0.2285, 0.9917, 0.0392]], "relaxed_in": "r²SCAN+U (U = 1.7 eV on Mn)", "starting_structure": "a calculated one from the Materials Project"}, "ground_state": {"method": "r²SCAN+U", "program": "dft", "energy_above_hull_meV_per_atom": 49, "magnetic_order": "ferromagnetic", "kind_of_order_is_decided_in_this_method": false}, "notes_on_the_results": {"notes": ["The plasma frequency is 1.56 eV along b, 0.75 at 6° from the normal to the bc plane and 0.57 at 6° from c, with a root mean square of 1.05.", "The resistivity times λ is 46.0 × 10⁻¹⁶ Ω m² along b, 131 at 11° from a and 223 at 11° from the normal to the ab plane, with a harmonic mean of 88.5.", "The mean plasma frequency is 1.05 eV for the majority spin and 0.00 eV for the minority spin, which add in squares. In these sums the two spins have 0.17 and 0.00 states per eV and atom. With one relaxation time, the current's spin polarisation is 100%, in favour of the majority spin.", "In this method it has few carriers, whose number rests on a slight overlap of the bands, so these figures are only rough.", "The remaining notes are on the crystal's structure and ground state.", "Another structure of this formula, one from the Materials Project in space group P4_2/mnm, lies 19 meV per atom below the crystal.", "The crystal comes out as a metal with its U, which suits insulators: a U favours moments, and an order of charges or orbitals that would open a gap can be missed."]}, "run_times": {"this_property": ["r²SCAN+U single point with band energies, 11 runs (18 atoms, 432 k-points, spin-polarised): from 56 s (bands at 114 k-points) to 3.5 min (bands at 519 k-points) on 16 vCPUs (Intel Xeon), summing to 30 min.", "BoltzTraP2, band interpolation and Boltzmann transport, 4 runs (18 atoms, 3 bands): from 2 s (114 irreducible k-points) to 17 s (2,076 irreducible k-points) on 4 vCPUs (Intel Xeon), summing to 24 s.", "Together these used 7.9 vCPU-hours."]}}